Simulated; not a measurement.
{"formula": "BaCuMgF7", "space_group": "P2_1/c", "property": "effective masses", "method": {"name": "r²SCAN without spin–orbit coupling or phonons, as the bare bands' conductivity masses, averaged over each edge's carriers at 300 K", "program": "The DFT code and BoltzTraP2 26.3.1"}, "notes": ["A carrier's mass is the harmonic mean over directions.", "The distance to the next band is the least at one k-point, among the states within 0.1 eV of the edge.", "The moments are held in their order, which a real crystal may have lost at 300 K. Another order, even of nearly the same energy, can halve or double a heavy mass.", "Values are capped at 50 mₑ. A heavier mass is only rough, and the interpolation's noise can make it far too light.", "Coordinates of k are in the reciprocal axes of the conventional cell.", "The remaining notes are on the crystal's structure and ground state.", "r²SCAN can choose the wrong magnetic order, or give one to a crystal that really has none."], "caution": "Some of these results are doubtful; see the notes after them.", "values": {"electron_mass_mₑ": "over 50", "electron_masses_by_direction_mₑ": {"along a": 21, "along b": "over 50", "normal to the ab plane": "over 50"}, "electron_density_of_states_mass_mₑ": 25, "effective_density_of_conduction_states_at_300_K_per_cm3": 3.1e+21, "conduction_bottom_at": "zone-boundary point k = (0.5, 0.5, 0)", "distance_to_the_next_conduction_band_of_its_spin_eV": 0.0, "hole_mass_mₑ": 11, "hole_masses_by_direction_mₑ": {"at 3° from a": 3.9, "at 3° from the normal to the ab plane": "over 50", "along b": "over 50"}, "hole_density_of_states_mass_mₑ": 14, "effective_density_of_valence_states_at_300_K_per_cm3": 1.3e+21, "valence_top_at": "Γ", "distance_to_the_next_valence_band_of_its_spin_eV": 0.0}, "structure": {"cell": {"a": 5.483, "b": 9.752, "c": 9.509, "beta": 93.07}, "sites": [["Ba", "4e", 0.2385, 0.1804, -0.0005], ["Cu", "4e", 0.3052, 0.6147, 0.1869], ["Mg", "4e", 0.1976, 0.6041, 0.8108], ["F", "4e", 0.0285, 0.7124, 0.2496], ["F", "4e", 0.1199, 0.5423, 0.6256], ["F", "4e", 0.131, 0.0451, 0.6316], ["F", "4e", 0.2411, 0.6905, 0.0024], ["F", "4e", 0.3818, 0.5454, 0.3649], ["F", "4e", 0.3935, 0.0529, 0.3747], ["F", "4e", 0.4764, 0.7216, 0.7467]], "relaxed_in": "r²SCAN", "starting_structure": "a calculated one from the Materials Project"}, "ground_state": {"method": "r²SCAN", "program": "dft", "energy_above_hull_meV_per_atom": 0, "magnetic_order": "antiferromagnetic"}, "notes_on_the_results": {"notes": ["Electrons, whose edge lies at the zone-boundary point k = (0.5, 0.5, 0): 21.3 mₑ along a, 930 along b and 2500 normal to the ab plane, with a harmonic mean of 62. Their density-of-states mass, with all bands and valleys, is 24.8 mₑ. Two bands of one spin meet at the edge, to within 5 meV.", "Holes, whose edge lies at Γ: 3.94 mₑ at 3° from a, 62 at 3° from the normal to the ab plane and 440 along b, with a harmonic mean of 11.0. Their density-of-states mass, with all bands and valleys, is 13.6 mₑ. At the edge's own wavevector, the next band of its spin lies 0.01 eV lower. Among the states within 0.1 eV of the edge, that vertical distance falls to zero.", "The gap of these bands, 1.80 eV, is well under HSE06's, 3.52, but HSE06 can overstate the gaps of such compounds, so either may be the nearer.", "The remaining notes are on the crystal's structure and ground state.", "Without a U, the gap in r²SCAN of a compound with moments on an open d shell can be several times too narrow."], "on_the_method": {"known_error": "We have no test on magnets or on bands as narrow as its electrons' and holes', whose masses depend strongly on the functional, and whose real carriers often hop as small polarons."}}, "run_times": {"this_property": ["r²SCAN single point with band energies, 6 runs (40 atoms, 84 k-points, spin-polarised): from 1.8 min (bands at 38 k-points) to 5.0 min (bands at 160 k-points) on 16 vCPUs (AMD EPYC), summing to 24 min.", "BoltzTraP2, band interpolation and Boltzmann transport (40 atoms, 32 bands, 110 irreducible k-points): 6 s on 4 vCPUs (AMD EPYC).", "Together these used 6.3 vCPU-hours."]}}